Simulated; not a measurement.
{"formula": "CaH2P4O12", "space_group": "P2_1/c", "property": "infrared spectrum", "method": {"name": "r²SCAN, from the harmonic vibrations at Γ and the Born charges", "program": "dft", "known_error": "In our tests of r²SCAN on 200 measured infrared and Raman lines of 41 crystals, half of the frequencies were within 1.6% and nine in ten within 7%, soft ones worst, but no intensity was compared with a measurement."}, "notes": ["By symmetry, the optical modes are 27Ag + 27Bg, seen in Raman spectra alone; and 29Au + 28Bu, seen in infrared spectra alone.", "Only a few kinds of bond are examined in naming a mode's motion, so it may also stretch others.", "The lines are at their harmonic, transverse frequencies. Stability away from Γ wasn't calculated. Intensities are areas, averaged over directions and for a mole of the formula as it's written. A relative one has the largest as 100, and is null where symmetry forbids the line. Brackets give the direction of the field that is absorbed. Only the main shares of the kinetic energy are given.", "The remaining notes are on the crystal's structure and ground state.", "The gap in r²SCAN is typically 20 to 30% too narrow, by our tests."], "caution": "Some of these results are doubtful; see the notes after them.", "structure": {"cell": {"a": 5.71, "b": 9.687, "c": 8.859, "beta": 92.49}, "sites": [["Ca", "2a", 0, 0, 0], ["H", "4e", 0.1937, 0.0434, 0.331], ["P", "4e", 0.288, 0.7126, 0.8022], ["P", "4e", 0.3862, 0.2222, 0.4382], ["O", "4e", 0.1385, 0.6931, 0.3858], ["O", "4e", 0.1776, 0.1286, 0.396], ["O", "4e", 0.1883, 0.5859, 0.7274], ["O", "4e", 0.3276, 0.1314, 0.9565], ["O", "4e", 0.4217, 0.6949, 0.1824], ["O", "4e", 0.4998, 0.6549, 0.9121]], "relaxed_in": "r²SCAN", "starting_structure": "a measured one from the Crystallography Open Database"}, "values": {"infrared_active_lines": 57, "strongest_line_cm-1": 2794, "its_intensity_km_per_mol": 6016, "total_intensity_km_per_mol": 19916, "highest_polar_longitudinal_frequency_cm-1": 2891, "lines": [{"frequency_cm-1": 71, "symmetry": "Ag", "relative_intensity": null, "raman_active": true, "kinetic_energy": "O 65%, P 34%"}, {"frequency_cm-1": 72, "symmetry": "Bu (⊥ b)", "relative_intensity": 0, "raman_active": false, "kinetic_energy": "O 67%, P 20%"}, {"frequency_cm-1": 73, "symmetry": "Bg", "relative_intensity": null, "raman_active": true, "kinetic_energy": "O 72%, P 26%"}, {"frequency_cm-1": 74, "symmetry": "Ag", "relative_intensity": null, "raman_active": true, "kinetic_energy": "O 65%, P 35%"}, {"frequency_cm-1": 78, "symmetry": "Au (∥ b)", "relative_intensity": 0, "raman_active": false, "kinetic_energy": "O 69%, P 24%"}, {"frequency_cm-1": 100, "symmetry": "Au (∥ b)", "relative_intensity": 0, "raman_active": false, "kinetic_energy": "O 61%, P 28%"}, {"frequency_cm-1": 103, "symmetry": "Bu (⊥ b)", "relative_intensity": 0, "raman_active": false, "kinetic_energy": "O 87%"}, {"frequency_cm-1": 104, "symmetry": "Ag", "relative_intensity": null, "raman_active": true, "kinetic_energy": "O 80%, P 19%"}, {"frequency_cm-1": 107, "symmetry": "Ag", "relative_intensity": null, "raman_active": true, "kinetic_energy": "O 90%"}, {"frequency_cm-1": 115, "symmetry": "Bg", "relative_intensity": null, "raman_active": true, "kinetic_energy": "O 78%, P 21%"}, {"frequency_cm-1": 122, "symmetry": "Au (∥ b)", "relative_intensity": 0, "raman_active": false, "kinetic_energy": "O 69%, P 15%"}, {"frequency_cm-1": 130, "symmetry": "Bu (⊥ b)", "relative_intensity": 0, "raman_active": false, "kinetic_energy": "O 87%"}, {"frequency_cm-1": 131, "symmetry": "Bg", "relative_intensity": null, "raman_active": true, "kinetic_energy": "O 71%, P 29%"}, {"frequency_cm-1": 139, "symmetry": "Bg", "relative_intensity": null, "raman_active": true, "kinetic_energy": "O 83%, P 16%"}, {"frequency_cm-1": 140, "symmetry": "Bu (⊥ b)", "relative_intensity": 0, "raman_active": false, "kinetic_energy": "O 76%, P 15%"}, {"frequency_cm-1": 148, "symmetry": "Au (∥ b)", "relative_intensity": 0, "raman_active": false, "kinetic_energy": "O 81%"}, {"frequency_cm-1": 158, "symmetry": "Ag", "relative_intensity": null, "raman_active": true, "kinetic_energy": "O 85%"}, {"frequency_cm-1": 163, "symmetry": "Bu (⊥ b)", "relative_intensity": 0, "raman_active": false, "kinetic_energy": "O 58%, Ca 30%"}, {"frequency_cm-1": 174, "symmetry": "Ag", "relative_intensity": null, "raman_active": true, "kinetic_energy": "O 82%, P 16%"}, {"frequency_cm-1": 177, "symmetry": "Bg", "relative_intensity": null, "raman_active": true, "kinetic_energy": "O 70%, P 30%"}, {"frequency_cm-1": 180, "symmetry": "Bg", "relative_intensity": null, "raman_active": true, "kinetic_energy": "O 93%"}, {"frequency_cm-1": 188, "symmetry": "Au (∥ b)", "relative_intensity": 0, "raman_active": false, "kinetic_energy": "Ca 75%, O 24%"}, {"frequency_cm-1": 192, "symmetry": "Au (∥ b)", "relative_intensity": 0, "raman_active": false, "kinetic_energy": "O 66%, Ca 29%"}, {"frequency_cm-1": 207, "symmetry": "Bu (⊥ b)", "relative_intensity": 4, "raman_active": false, "kinetic_energy": "Ca 72%, O 25%"}, {"frequency_cm-1": 227, "symmetry": "Au (∥ b)", "relative_intensity": 0, "raman_active": false, "kinetic_energy": "O 62%, Ca 34%"}, {"frequency_cm-1": 228, "symmetry": "Ag", "relative_intensity": null, "raman_active": true, "kinetic_energy": "O 88%"}, {"frequency_cm-1": 248, "symmetry": "Au (∥ b)", "relative_intensity": 0, "raman_active": false, "kinetic_energy": "O 54%, Ca 37%"}, {"frequency_cm-1": 248, "symmetry": "Bu (⊥ b)", "relative_intensity": 3, "raman_active": false, "kinetic_energy": "Ca 63%, O 34%"}, {"frequency_cm-1": 267, "symmetry": "Bg", "relative_intensity": null, "raman_active": true, "kinetic_energy": "O 85%"}, {"frequency_cm-1": 270, "symmetry": "Ag", "relative_intensity": null, "raman_active": true, "kinetic_energy": "O 91%"}, {"frequency_cm-1": 279, "symmetry": "Bu (⊥ b)", "relative_intensity": 0, "raman_active": false, "kinetic_energy": "O 57%, Ca 38%"}, {"frequency_cm-1": 284, "symmetry": "Au (∥ b)", "relative_intensity": 3, "raman_active": false, "kinetic_energy": "O 55%, Ca 37%"}, {"frequency_cm-1": 285, "symmetry": "Bg", "relative_intensity": null, "raman_active": true, "kinetic_energy": "O 88%"}, {"frequency_cm-1": 287, "symmetry": "Au (∥ b)", "relative_intensity": 0, "raman_active": false, "kinetic_energy": "O 78%"}, {"frequency_cm-1": 306, "symmetry": "Bu (⊥ b)", "relative_intensity": 0, "raman_active": false, "kinetic_energy": "O 65%, Ca 19%, P 16%"}, {"frequency_cm-1": 331, "symmetry": "Au (∥ b)", "relative_intensity": 0, "raman_active": false, "kinetic_energy": "O 85%"}, {"frequency_cm-1": 337, "symmetry": "Ag", "relative_intensity": null, "raman_active": true, "kinetic_energy": "O 86%"}, {"frequency_cm-1": 337, "symmetry": "Bg", "relative_intensity": null, "raman_active": true, "kinetic_energy": "O 88%"}, {"frequency_cm-1": 338, "symmetry": "Bu (⊥ b)", "relative_intensity": 0, "raman_active": false, "kinetic_energy": "O 84%"}, {"frequency_cm-1": 349, "symmetry": "Ag", "relative_intensity": null, "raman_active": true, "kinetic_energy": "O 78%, P 20%"}, {"frequency_cm-1": 356, "symmetry": "Au (∥ b)", "relative_intensity": 0, "raman_active": false, "kinetic_energy": "O 88%"}, {"frequency_cm-1": 359, "symmetry": "Bg", "relative_intensity": null, "raman_active": true, "kinetic_energy": "O 87%"}, {"frequency_cm-1": 364, "symmetry": "Bg", "relative_intensity": null, "raman_active": true, "kinetic_energy": "O 87%"}, {"frequency_cm-1": 366, "symmetry": "Bu (⊥ b)", "relative_intensity": 0, "raman_active": false, "kinetic_energy": "O 78%"}, {"frequency_cm-1": 367, "symmetry": "Ag", "relative_intensity": null, "raman_active": true, "kinetic_energy": "O 82%, P 17%"}, {"frequency_cm-1": 372, "symmetry": "Au (∥ b)", "relative_intensity": 0, "raman_active": false, "kinetic_energy": "O 77%, P 17%"}, {"frequency_cm-1": 377, "symmetry": "Bu (⊥ b)", "relative_intensity": 2, "raman_active": false, "kinetic_energy": "O 83%"}, {"frequency_cm-1": 409, "symmetry": "Ag", "relative_intensity": null, "raman_active": true, "kinetic_energy": "O 89%"}, {"frequency_cm-1": 410, "symmetry": "Bu (⊥ b)", "relative_intensity": 0, "raman_active": false, "kinetic_energy": "O 83%"}, {"frequency_cm-1": 412, "symmetry": "Bg", "relative_intensity": null, "raman_active": true, "kinetic_energy": "O 74%, P 25%"}, {"frequency_cm-1": 423, "symmetry": "Au (∥ b)", "relative_intensity": 1, "raman_active": false, "kinetic_energy": "O 66%, P 26%"}, {"frequency_cm-1": 463, "symmetry": "Au (∥ b)", "relative_intensity": 3, "raman_active": false, "kinetic_energy": "O 57%, P 40%"}, {"frequency_cm-1": 467, "symmetry": "Ag", "relative_intensity": null, "raman_active": true, "kinetic_energy": "O 57%, P 41%"}, {"frequency_cm-1": 472, "symmetry": "Bu (⊥ b)", "relative_intensity": 24, "raman_active": false, "kinetic_energy": "O 59%, P 40%"}, {"frequency_cm-1": 482, "symmetry": "Bg", "relative_intensity": null, "raman_active": true, "kinetic_energy": "O 66%, P 33%"}, {"frequency_cm-1": 486, "symmetry": "Bg", "relative_intensity": null, "raman_active": true, "kinetic_energy": "O 60%, P 37%"}, {"frequency_cm-1": 490, "symmetry": "Ag", "relative_intensity": null, "raman_active": true, "kinetic_energy": "O 80%, P 20%"}, {"frequency_cm-1": 496, "symmetry": "Au (∥ b)", "relative_intensity": 0, "raman_active": false, "kinetic_energy": "O 62%, P 34%"}, {"frequency_cm-1": 510, "symmetry": "Bu (⊥ b)", "relative_intensity": 5, "raman_active": false, "kinetic_energy": "O 73%, P 26%"}, {"frequency_cm-1": 517, "symmetry": "Au (∥ b)", "relative_intensity": 0, "raman_active": false, "kinetic_energy": "O 89%"}, {"frequency_cm-1": 519, "symmetry": "Bg", "relative_intensity": null, "raman_active": true, "kinetic_energy": "O 90%"}, {"frequency_cm-1": 542, "symmetry": "Bu (⊥ b)", "relative_intensity": 0, "raman_active": false, "kinetic_energy": "O 66%, P 32%"}, {"frequency_cm-1": 552, "symmetry": "Ag", "relative_intensity": null, "raman_active": true, "kinetic_energy": "O 69%, P 31%"}, {"frequency_cm-1": 561, "symmetry": "Ag", "relative_intensity": null, "raman_active": true, "kinetic_energy": "O 69%, P 31%"}, {"frequency_cm-1": 565, "symmetry": "Bu (⊥ b)", "relative_intensity": 1, "raman_active": false, "kinetic_energy": "O 69%, P 29%"}, {"frequency_cm-1": 582, "symmetry": "Au (∥ b)", "relative_intensity": 0, "raman_active": false, "kinetic_energy": "O 71%, P 27%"}, {"frequency_cm-1": 591, "symmetry": "Bg", "relative_intensity": null, "raman_active": true, "kinetic_energy": "O 73%, P 27%"}, {"frequency_cm-1": 663, "symmetry": "Bu (⊥ b)", "relative_intensity": 0, "raman_active": false, "kinetic_energy": "O 65%, P 34%"}, {"frequency_cm-1": 669, "symmetry": "Ag", "relative_intensity": null, "raman_active": true, "kinetic_energy": "O 64%, P 35%"}, {"frequency_cm-1": 717, "symmetry": "Au (∥ b)", "relative_intensity": 4, "raman_active": false, "kinetic_energy": "O 48%, P 45%"}, {"frequency_cm-1": 726, "symmetry": "Bg", "relative_intensity": null, "raman_active": true, "kinetic_energy": "P 54%, O 45%"}, {"frequency_cm-1": 736, "symmetry": "Au (∥ b)", "relative_intensity": 0, "raman_active": false, "kinetic_energy": "P 51%, O 49%"}, {"frequency_cm-1": 759, "symmetry": "Bg", "relative_intensity": null, "raman_active": true, "kinetic_energy": "O 55%, P 43%"}, {"frequency_cm-1": 777, "symmetry": "Ag", "relative_intensity": null, "raman_active": true, "kinetic_energy": "P 65%, O 32%", "motion": "stretches P–O"}, {"frequency_cm-1": 779, "symmetry": "Bu (⊥ b)", "relative_intensity": 3, "raman_active": false, "kinetic_energy": "P 64%, O 33%", "motion": "stretches P–O"}, {"frequency_cm-1": 899, "symmetry": "Ag", "relative_intensity": null, "raman_active": true, "kinetic_energy": "O 69%, H 17%", "motion": "stretches P–O"}, {"frequency_cm-1": 902, "symmetry": "Bu (⊥ b)", "relative_intensity": 37, "raman_active": false, "kinetic_energy": "O 64%, H 24%", "motion": "stretches P–O"}, {"frequency_cm-1": 917, "symmetry": "Au (∥ b)", "relative_intensity": 0, "raman_active": false, "kinetic_energy": "H 88%", "motion": "turns OH groups"}, {"frequency_cm-1": 919, "symmetry": "Bu (⊥ b)", "relative_intensity": 2, "raman_active": false, "kinetic_energy": "H 68%, O 22%", "motion": "turns OH groups"}, {"frequency_cm-1": 920, "symmetry": "Bg", "relative_intensity": null, "raman_active": true, "kinetic_energy": "H 89%", "motion": "turns OH groups"}, {"frequency_cm-1": 926, "symmetry": "Ag", "relative_intensity": null, "raman_active": true, "kinetic_energy": "H 75%, O 17%", "motion": "turns OH groups"}, {"frequency_cm-1": 968, "symmetry": "Bg", "relative_intensity": null, "raman_active": true, "kinetic_energy": "O 76%, P 20%", "motion": "stretches P–O"}, {"frequency_cm-1": 988, "symmetry": "Au (∥ b)", "relative_intensity": 9, "raman_active": false, "kinetic_energy": "O 66%, P 23%", "motion": "stretches P–O"}, {"frequency_cm-1": 1010, "symmetry": "Ag", "relative_intensity": null, "raman_active": true, "kinetic_energy": "O 61%, P 24%, H 15%", "motion": "stretches P–O"}, {"frequency_cm-1": 1012, "symmetry": "Au (∥ b)", "relative_intensity": 0, "raman_active": false, "kinetic_energy": "O 79%, P 17%", "motion": "stretches P–O"}, {"frequency_cm-1": 1027, "symmetry": "Bu (⊥ b)", "relative_intensity": 6, "raman_active": false, "kinetic_energy": "O 75%, P 16%", "motion": "stretches P–O"}, {"frequency_cm-1": 1027, "symmetry": "Ag", "relative_intensity": null, "raman_active": true, "kinetic_energy": "O 93%", "motion": "stretches P–O"}, {"frequency_cm-1": 1036, "symmetry": "Bg", "relative_intensity": null, "raman_active": true, "kinetic_energy": "O 61%, P 29%", "motion": "stretches P–O"}, {"frequency_cm-1": 1044, "symmetry": "Au (∥ b)", "relative_intensity": 0, "raman_active": false, "kinetic_energy": "O 69%, P 25%", "motion": "stretches P–O"}, {"frequency_cm-1": 1050, "symmetry": "Bu (⊥ b)", "relative_intensity": 30, "raman_active": false, "kinetic_energy": "O 74%, P 17%", "motion": "stretches P–O"}, {"frequency_cm-1": 1051, "symmetry": "Bg", "relative_intensity": null, "raman_active": true, "kinetic_energy": "O 77%, P 20%", "motion": "stretches P–O"}, {"frequency_cm-1": 1110, "symmetry": "Bu (⊥ b)", "relative_intensity": 7, "raman_active": false, "kinetic_energy": "O 58%, H 23%, P 19%", "motion": "stretches P–O"}, {"frequency_cm-1": 1113, "symmetry": "Au (∥ b)", "relative_intensity": 4, "raman_active": false, "kinetic_energy": "O 65%, P 18%, H 17%", "motion": "stretches P–O"}, {"frequency_cm-1": 1121, "symmetry": "Bg", "relative_intensity": null, "raman_active": true, "kinetic_energy": "O 61%, P 20%, H 18%", "motion": "stretches P–O"}, {"frequency_cm-1": 1131, "symmetry": "Ag", "relative_intensity": null, "raman_active": true, "kinetic_energy": "O 56%, P 26%, H 18%", "motion": "stretches P–O"}, {"frequency_cm-1": 1136, "symmetry": "Bg", "relative_intensity": null, "raman_active": true, "kinetic_energy": "H 57%, O 35%"}, {"frequency_cm-1": 1141, "symmetry": "Ag", "relative_intensity": null, "raman_active": true, "kinetic_energy": "H 56%, O 34%", "motion": "turns OH groups"}, {"frequency_cm-1": 1148, "symmetry": "Au (∥ b)", "relative_intensity": 0, "raman_active": false, "kinetic_energy": "H 54%, O 33%"}, {"frequency_cm-1": 1150, "symmetry": "Bu (⊥ b)", "relative_intensity": 2, "raman_active": false, "kinetic_energy": "H 51%, O 34%"}, {"frequency_cm-1": 1274, "symmetry": "Ag", "relative_intensity": null, "raman_active": true, "kinetic_energy": "O 56%, P 42%", "motion": "stretches P–O"}, {"frequency_cm-1": 1283, "symmetry": "Bg", "relative_intensity": null, "raman_active": true, "kinetic_energy": "O 53%, P 39%", "motion": "stretches P–O"}, {"frequency_cm-1": 1284, "symmetry": "Bu (⊥ b)", "relative_intensity": 2, "raman_active": false, "kinetic_energy": "O 54%, P 41%", "motion": "stretches P–O"}, {"frequency_cm-1": 1286, "symmetry": "Au (∥ b)", "relative_intensity": 2, "raman_active": false, "kinetic_energy": "O 56%, P 42%", "motion": "stretches P–O"}, {"frequency_cm-1": 1290, "symmetry": "Au (∥ b)", "relative_intensity": 32, "raman_active": false, "kinetic_energy": "O 53%, P 43%", "motion": "stretches P–O"}, {"frequency_cm-1": 1291, "symmetry": "Bu (⊥ b)", "relative_intensity": 8, "raman_active": false, "kinetic_energy": "O 55%, P 43%", "motion": "stretches P–O"}, {"frequency_cm-1": 1311, "symmetry": "Ag", "relative_intensity": null, "raman_active": true, "kinetic_energy": "O 55%, P 40%", "motion": "stretches P–O"}, {"frequency_cm-1": 1363, "symmetry": "Bg", "relative_intensity": null, "raman_active": true, "kinetic_energy": "O 55%, P 45%", "motion": "stretches P–O"}, {"frequency_cm-1": 2781, "symmetry": "Ag", "relative_intensity": null, "raman_active": true, "kinetic_energy": "H 92%", "motion": "stretches O–H"}, {"frequency_cm-1": 2794, "symmetry": "Au (∥ b)", "relative_intensity": 100, "raman_active": false, "kinetic_energy": "H 92%", "motion": "stretches O–H"}, {"frequency_cm-1": 2815, "symmetry": "Bg", "relative_intensity": null, "raman_active": true, "kinetic_energy": "H 92%", "motion": "stretches O–H"}, {"frequency_cm-1": 2866, "symmetry": "Bu (⊥ b)", "relative_intensity": 26, "raman_active": false, "kinetic_energy": "H 93%", "motion": "stretches O–H"}]}, "ground_state": {"method": "r²SCAN", "program": "dft", "energy_above_hull_meV_per_atom": 0, "magnetic_order": "none"}, "notes_on_the_results": {"notes": ["The Born charges, as means over directions and each element's atoms, are 2.61 for Ca, 0.89 for H, 3.48 for P and −1.53 for O. A line's dipole needn't follow from the mean Born charges, since their principal values run from 0.31 to 2.00 for H and from −3.24 to −0.80 for O.", "A proton lies in a short hydrogen bond, which harmonic vibrations describe poorly."]}, "run_times": {"this_property": ["r²SCAN DFPT Γ-point phonons, permittivity and Born charges with their ground state (38 atoms, 24 k-points, further k-points of its own for the field's response): 1.8 min on 16 vCPUs (Intel Xeon 6975P-C)."]}}